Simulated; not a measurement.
{"step": "CH2CHCCH* → CH2CHCC* + H*", "face": "Ru(10-15)", "about": "Part of a network of reactions for the thermal atomic layer deposition of Ru on itself. The slab was cut from the crystal at rev-vdW-DF2's lattice (a = 2.711, c = 4.276 Å), and is 7.2 Å thick, with its lowest 50% of atoms held. It has narrow (0001) terraces, between steps of both close-packed sorts. In rev-vdW-DF2's tests of this slab with Cl, CO and an adatom, a finer k-mesh than the energies' moved an energy of adsorption by up to 0.01 eV (0.6%), a wider cell (where the site was the same) by 0.01 eV (0.6%), and more held layers by 0.13 eV (7.0%), where the percentages are of those energies' mean size.", "method": "Plane-wave PAW DFT in our DFT code. rev-vdW-DF2 made the structures and vibrations, from starts that learned potentials proposed, and r²SCAN+rVV10, optB88-vdW and RPBE are single points on those structures. optB88-vdW is close kin to rev-vdW-DF2, so their agreement shows little, and RPBE has no dispersion, so it binds large fragments too weakly. A star marks what is adsorbed. Each fragment is alone in its cell on a clean face, where a film that grows is crowded and rough. Energies are electronic, with no zero-point energy unless they say so. The slab is Ru80, with its lowest 40 atoms held, in a cell of 1.35 nm² by 22.5 Å, with a dipole correction. Its k-mesh is 2×2 shifted for structures and 3×3 for energies, which are extrapolated from a Gaussian smearing of 0.2 eV. Each energy had a search for lower electronic states. rev-vdW-DF2's also tested for a magnet, and the other methods have spin only where it found one. Wavenumbers are with the slab held still, so by the reduced mass the stretch of a bond to one of its atoms is too low, by up to about half where that atom is much the lighter. Reactants and products are each at their lowest found, and apart, from runs that aren't among those timed here. Free molecules and solids were relaxed in rev-vdW-DF2 too, in cells and meshes of their own, and each method has one cutoff for them and the slab. Atoms count as bonded within 1.22 times the sum of their covalent radii plus 0.1 Å, and hollows of different stacking aren't told apart.", "search": "The learned potential PET-MAD began 18 scans and 40 guesses with the bonds half made, and refined the lowest, which it also tried at 24 other places. Another learned potential climbed from 32 copies of the lowest tops. DFT tried 2 of the lowest paths, and a lower one may exist. Moves between sites and conformers are taken to be faster than the step. One calculator jumped between all these structures, which is the likely cause of any warning on its trajectory's energy.", "known_errors": ["Against 15 barriers of small molecules on Ru, Rh, Ir and NiAl, derived from measurements (three are those of functionals that match molecular beams, one of them RPBE), the mean absolute error was 0.41 eV (46% of the mean size) in rev-vdW-DF2, 0.50 (55%) in r²SCAN+rVV10, 0.35 (39%) in optB88-vdW and 0.16 (18%) in RPBE. On average rev-vdW-DF2 put the 7 from the gas 0.56 eV (77%) too low, the 5 splittings on the surface 0.29 eV (31%) too low and the 3 recombinations 0.28 eV (22%) too high. In rev-vdW-DF2, 29 differences between them of over 0.2 eV (0.87 on average) were 58% off, and 86% had the right sign. So rev-vdW-DF2 missed our pass mark (0.2 eV and 25%, with differences under 50% off and 85% right in sign). RPBE met it. Trends between faces are barely tested. No measured case had a halogen, a precursor or a large ligand, or was on Mo or a silicide.", "A random 162 steps were searched again on PET-MAD alone, about three times as hard and from another seed. In rev-vdW-DF2 its top was over 0.1 eV lower (about 14% of a typical barrier) in 24, and that much higher in 11. Only 10 of the lower ones were converged saddles that lead to the products, and those were at most 0.5 eV lower.", "As a test of the program alone, VASP made r²SCAN+rVV10 single points on the same structures for 1099 steps of smaller fragments without spin. Its barriers differed from our DFT code's by a mean 0.004 eV (0.6% of their mean size), and by at most 0.03."], "outcome": "The top is a saddle that was converged on DFT's forces, with a negative curvature along its mode. DFT relaxations from its two sides gave the structures before and after it. Those could stop at 0.05 eV/Å, so either may be a shelf and no true minimum.", "top_above_the_reactants_eV": {"rev-vdW-DF2": 0.21, "r²SCAN+rVV10": 0.18, "optB88-vdW": 0.27, "RPBE": 0.15, "range": "0.12 eV, 59% of their mean size (0.09 eV without RPBE)"}, "top_above_the_free_molecule_eV": {"rev-vdW-DF2": -3.97, "r²SCAN+rVV10": -4.42, "optB88-vdW": -3.68, "RPBE": -2.64, "range": "1.78 eV, 48% of their mean size (0.74 eV without RPBE)", "signs": "agree"}, "reaction_energy_eV": {"rev-vdW-DF2": -0.49, "r²SCAN+rVV10": -0.57, "optB88-vdW": -0.46, "RPBE": -0.57, "range": "0.11 eV, 21% of their mean size (0.11 eV without RPBE)", "signs": "agree"}, "rates": {"about": "By transition-state theory, at kT/h over the highest in free energy of the top and the two sides, with no tunnelling, diffusion or count of equivalent paths. Where two fragments meet, a constant is per site, and is to be multiplied by both coverages. The adsorbate's atoms vibrate harmonically on a rigid slab, with imaginary modes and those under 50 cm⁻¹ raised to that, which understates the entropy of what is loosely bound.", "°C": [200, 300, 400], "forward": {"rev-vdW-DF2_zero_point_change_to_the_top_eV": -0.1, "rev-vdW-DF2_prefactor_over_the_top_at_300_°C_per_s": "8.5e+12", "log10_rate_constant_per_s": {"rev-vdW-DF2": [11.6, 11.9, 12.1], "r²SCAN+rVV10": [12.0, 12.2, 12.4], "optB88-vdW": [11.0, 11.4, 11.7], "RPBE": [12.3, 12.5, 12.6], "range": [1.3, 1.1, 0.9], "range_without_RPBE": [1.0, 0.8, 0.7]}}, "backward": {"rev-vdW-DF2_zero_point_change_to_the_top_eV": -0.02, "rev-vdW-DF2_prefactor_over_the_top_at_300_°C_per_s": "8.7e+12", "log10_rate_constant_per_s": {"rev-vdW-DF2": [5.7, 7.0, 7.9], "r²SCAN+rVV10": [5.2, 6.6, 7.6], "optB88-vdW": [5.4, 6.7, 7.7], "RPBE": [5.4, 6.8, 7.7], "range": [0.5, 0.4, 0.3], "range_without_RPBE": [0.5, 0.4, 0.3]}}, "from_the_gas": {"about": "Of an ideal gas that is trapped at every collision, and then either leaves or takes this step, on 15 sites a nm².", "collisions_per_site_and_s_at_10_Pa": [11000.0, 10000.0, 9400.0], "log10_chance_per_collision": {"rev-vdW-DF2": [0.0, 0.0, 0.0], "r²SCAN+rVV10": [0.0, 0.0, 0.0], "optB88-vdW": [0.0, 0.0, 0.0], "RPBE": [0.0, 0.0, 0.0], "range": [0.0, 0.0, 0.0], "range_without_RPBE": [0.0, 0.0, 0.0]}}}, "in_rev-vdW-DF2": {"apart": {"CH2CHCCH*": "C to 2 Ru (×2); C to 1 Ru (×2)", "CH2CHCC*": "C to 3 Ru; C to 2 Ru; C to 1 Ru (×2)", "H*": "H to 2 Ru"}, "along_the_path": {"before": {"eV_against_the_top_on_the_structures_mesh": -0.13, "parting_C1–H2_Å": 1.19, "bonded": "C to 3 Ru; H to 1 Ru; C to 2 Ru; C to 1 Ru (×2)"}, "top": {"eV_against_the_top_on_the_structures_mesh": 0.0, "parting_C1–H2_Å": 1.53, "bonded": "C to 3 Ru; H to 1 Ru; C to 2 Ru; C to 1 Ru (×2)"}, "after": {"eV_against_the_top_on_the_structures_mesh": -0.66, "parting_C1–H2_Å": 3.23, "bonded": "C to 3 Ru; H to 3 Ru; C to 2 Ru; C to 1 Ru (×2)"}}, "at_the_top": {"bonds_to_the_slab_Å": {"C1–Ru(s)": [2.03, 2.06, 2.11], "H2–Ru(s)": [1.69], "C3–Ru(s)": [2.11, 2.19], "C4–Ru(s)": [2.18], "C6–Ru(s)": [2.25]}, "own_bonds_Å": {"C1–C3": 1.43, "C3–C4": 1.43, "C4–H5": 1.1, "C4–C6": 1.42, "C6–H7": 1.09, "C6–H8": 1.09}, "bader_charge_e": -0.83, "bader_charges_e": {"C1": -0.45, "H2": -0.04, "C3": -0.26, "C4": -0.08, "H5": 0.05, "C6": -0.14, "H7": 0.04, "H8": 0.04}, "work_function_eV": {"clean": 4.87, "with_it": 4.64}, "d_band_centre_of_the_bonded_atoms_when_clean_eV": -1.45, "largest_move_of_a_slab_atom_Å": 0.12, "wavenumbers_cm-1": "770i 111 211 287 308 360 395 430 457 485 675 700 847 890 912 1082 1179 1254 1374 1443 1793 3015 3035 3116", "structure_Å": "C1 0.00 0.00 0.00; H2 -1.23 -0.16 0.90; C3 1.18 0.10 0.80; C4 1.63 -0.84 1.79; H5 0.96 -1.64 2.10; C6 3.00 -0.87 2.16; H7 3.36 -1.70 2.77; H8 3.58 0.05 2.25; Ru(s) 0.48 -1.41 -1.50; Ru(s) 0.17 1.39 -1.51; Ru(s) -1.91 -0.26 -0.64; Ru(s) 2.76 -1.15 -0.06; Ru(s) 2.42 1.54 -0.10"}}, "notes": ["No barrier was sought between the gas and its adsorbed state."], "run_times": ["a search for a fragment's poses with the learned potential PET-MAD (88 atoms): 564 s on 16 vCPUs (AMD EPYC).", "a search for a step's saddles with the learned potential PET-MAD (88 atoms): 724 s on 16 vCPUs (Intel Xeon).", "rev-vdW-DF2 search for a saddle and its ends in our DFT code, with the learned potential PET-MAD choosing the steps (88 atoms): 797 s on 16 vCPUs (Intel Xeon).", "rev-vdW-DF2 relaxation of a slab in our DFT code (80 atoms): 45 s on 16 vCPUs (AMD EPYC).", "rev-vdW-DF2 single point on a slab in our DFT code, with a search for lower electronic states, 3 runs (80 to 88 atoms): 29 to 835 s each on 16 vCPUs (AMD EPYC, Intel Xeon).", "r²SCAN+rVV10 single point on a slab in our DFT code, with a search for lower electronic states, 2 runs (80 to 88 atoms): 156 to 368 s each on 16 vCPUs (AMD EPYC).", "optB88-vdW single point on a slab in our DFT code, with a search for lower electronic states, 2 runs (80 to 88 atoms): 54 to 57 s each on 16 vCPUs (AMD EPYC).", "RPBE single point on a slab in our DFT code, with a search for lower electronic states, 2 runs (80 to 88 atoms): 37 to 58 s each on 16 vCPUs (AMD EPYC).", "searches for saddles and their ends with a learned potential, and not DFT (88 atoms): 32 s on one shared H100.", "rev-vdW-DF2 force constants of an adsorbate by finite differences in our DFT code, 2 runs (88 atoms): 583 to 690 s each on 16 vCPUs (AMD EPYC)."]}